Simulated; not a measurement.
{"formula": "Ba2Zn3In5", "space_group": "P-4m2", "property": "electric field gradients and quadrupole couplings", "method": {"name": "r²SCAN", "program": "dft", "known_error": "In our tests on 74 crystals, 83 quadrupole couplings of various elements lay typically 10% from the measured ones, and within 25% four times in five, though small ones can be far off."}, "notes": ["The gradients are for atoms at rest. Vzz is the tensor's principal value of largest size. A coupling is the size of eQVzz/h, for the isotope's tabulated quadrupole moment Q (Stone, IAEA, INDC(NDS)-0833, 2021). A site's number counts its element's sites in the structure's order.", "Spin–orbit coupling is left out, which can move the gradients at and beside In. In our tests it moved some heavy elements' by next to nothing, and Bi's in Bi₂Se₃ by over half."], "caution": "Some of these results are doubtful; see the notes after them.", "values": {"sites": {"Ba": {"Vzz_1e21_V_per_m2": 3.61, "asymmetry": 0.25, "isotope": "137Ba", "quadrupole_coupling_size_MHz": 20.6, "highest_NQR_line_MHz": 10.4}, "Zn1": {"Vzz_1e21_V_per_m2": -1.23, "asymmetry": 0.0, "isotope": "67Zn", "quadrupole_coupling_size_MHz": 3.64, "highest_NQR_line_MHz": 1.09}, "Zn2": {"Vzz_1e21_V_per_m2": -1.35, "asymmetry": 0.69, "isotope": "67Zn", "quadrupole_coupling_size_MHz": 3.98, "highest_NQR_line_MHz": 1.11}, "In1": {"Vzz_1e21_V_per_m2": -7.35, "asymmetry": 0.0, "Vzz_axis": "along c", "isotope": "115In", "quadrupole_coupling_size_MHz": 137, "highest_NQR_line_MHz": 22.9}, "In2": {"Vzz_1e21_V_per_m2": -9.67, "asymmetry": 0.0, "Vzz_axis": "along c", "isotope": "115In", "quadrupole_coupling_size_MHz": 181, "highest_NQR_line_MHz": 30.1}, "In3": {"Vzz_1e21_V_per_m2": -8.54, "asymmetry": 0.0, "Vzz_axis": "along c", "isotope": "115In", "quadrupole_coupling_size_MHz": 159, "highest_NQR_line_MHz": 26.6}, "In4": {"Vzz_1e21_V_per_m2": -3.11, "asymmetry": 0.17, "Vzz_axis": "along c (towards a neighbouring Zn)", "isotope": "115In", "quadrupole_coupling_size_MHz": 58.0, "highest_NQR_line_MHz": 9.65}}}, "structure": {"cell": {"a": 4.782, "c": 11.678}, "sites": [["Ba", "2g", 0, 0.5, 0.236], ["Zn", "1a", 0, 0, 0], ["Zn", "2g", 0, 0.5, 0.8867], ["In", "1b", 0.5, 0.5, 0], ["In", "1c", 0.5, 0.5, 0.5], ["In", "1d", 0, 0, 0.5], ["In", "2g", 0, 0.5, 0.6545]], "relaxed_in": "r²SCAN", "starting_structure": "a calculated one from the Alexandria database"}, "ground_state": {"method": "r²SCAN", "program": "dft", "energy_above_hull_meV_per_atom": 56, "magnetic_order": "none"}, "notes_on_the_results": {"notes": ["At In4, a coarser mesh of k-points changes the gradient by 8%.", "By Löwdin's projections, In1's p orbital along the axis of Vzz holds 0.96 electrons, and the two across it 0.99 each on average; In2's p orbital along the axis of Vzz holds 0.75 electrons, and the two across it 0.60 each on average; In3's p orbital along the axis of Vzz holds 0.73 electrons, and the two across it 0.60 each on average. These counts move charge from anions to cations, so they compare only between sites with like neighbours, and to about 0.03 electron. In our tests an imbalance of under 0.2 electron followed the gradient poorly.", "At Ba, Zn1 and Zn2, a coarser mesh of k-points may change the gradient by up to a quarter, or by 0.04 × 10²¹ V/m² where it is small.", "The remaining notes are on the crystal's structure and ground state.", "Another structure of this formula, one from Alexandria in space group Ibam, lies 31 meV per atom below the crystal."]}, "run_times": {"this_property": ["r²SCAN single point with electric field gradients, 2 runs (10 atoms): 20 s (726 k-points) and 27 s (1,440 k-points) on 16 vCPUs (AMD EPYC).", "r²SCAN single point (10 atoms, 384 k-points): 47 s on 4 vCPUs (AMD EPYC).", "Together these used 16 vCPU-minutes."]}}